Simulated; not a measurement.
{"formula": "BaF2", "space_group": "Fm-3m", "property": "relaxed structure and formation energy", "method": {"name": "r²SCAN", "program": "dft", "known_error": "On oxides and halides in our tests, it missed measured formation enthalpies by 0.07 eV per atom and volumes by 1% on average. Its competing phases and elements may have used any of our builds. Put on one zero, their energies agreed within 0.13 meV per atom in nine of ten, but about one magnetic run in fifty ended in another state."}, "notes": ["The hull is built from a list of measured and predicted phases of these elements, in the same method. Most of those were relaxed by a learned potential and then loosely by DFT, which in a few left the potential's cell as it was.", "The formation energy is relative to bcc Ba and F₂ molecules.", "The gap of a halide in r²SCAN is typically 25 to 35% too narrow, by our tests."], "structure": {"cell": {"a": 6.195}, "sites": [["Ba", "4a", 0, 0, 0], ["F", "8c", 0.25, 0.25, 0.25]], "relaxed_in": "r²SCAN", "before_relaxation": {"source": "a calculated one from the Open Quantum Materials Database", "space_group": "C2/m", "cell": {"a": 7.502, "b": 4.021, "c": 4.494, "beta": 124.57}, "sites": [["Ba", "2a", 0, 0, 0], ["F", "4i", 0.2334, 0, 0.7288]]}}, "values": {"formation_energy_eV_per_atom": -4.183, "energy_above_hull_meV_per_atom": 0, "cohesive_energy_eV_per_atom": 5.45, "band_gap_eV": 7.41, "gap_is_direct": false, "least_direct_gap_eV": 7.52, "density_g_per_cm3": 4.9, "volume_Å3_per_atom": 19.81, "magnetic_order": "none", "dimensions_of_bonding": 3, "is_polar": false, "nearest_neighbours_Å": {"Ba–F": 2.68}, "neighbours": {"Ba": "8 F at 2.68 Å [BaF₈ cube]", "F": "4 Ba at 2.68 Å"}, "lowest_mixture_of_other_formulas": [{"formula": "Ba2F5", "space_group": "Ibam", "share_of_atoms": 0.933, "formation_energy_eV_per_atom": -3.574, "structure_is_from": "Alexandria"}, {"formula": "Ba", "share_of_atoms": 0.067}], "energy_above_that_mixture_meV_per_atom": -848}, "measured": ["Measured at an unlisted temperature: a = 6.200 Å (Wyckoff, Crystal Structures, volume 1, 1963; COD 9009004). The relaxed volume is 0.2% smaller.", "The measured enthalpy of formation is −4.176 eV per atom, at 298 K, taken here to be of the form with space group Fm-3m (quoted by Vasiliu et al., Journal of Physical Chemistry A, 2018).", "The measured band gap is 10.6 eV, at 298 K, by two-photon absorption, taken here to be of the form with space group Fm-3m (Tsujibayashi et al., Applied Physics Letters, 2002).", "Another published value of the band gap is 11 eV, at an unstated temperature, taken here to be of the form with space group Fm-3m (quoted by Foster et al., Physical Review B, 2009).", "The measured least direct gap is 11 eV, at an unstated temperature, from reflectance spectra (quoted by Cadelano and Cappellini, arXiv:1107.5962, 2011).", "The measured bulk modulus is 58.1 GPa, at 298 K, by ultrasonic pulse superposition, on a single crystal (Jones, thesis, 1976).", "The measured isotropic shear modulus is 25.5 GPa, at room temperature, by ultrasonic pulse superposition, on a single crystal (Jones, thesis, 1976).", "The measured Debye temperature is 282 K, from elastic constants at 0 K, on a single crystal (Gerlich, Physical Review, 1964).", "The measured melting point is 1641 K (quoted by Shang et al., arXiv:2505.10692, 2025).", "The measured heat capacity is 23.73 J/(K·mol of atoms), at 298.15 K (quoted by the CRC Handbook of Chemistry and Physics, 2000).", "The measured standard entropy is 32.13 J/(K·mol of atoms), at 298.15 K (quoted by the CRC Handbook of Chemistry and Physics, 2000).", "The measured thermal conductivity of the lattice is 6.8 W/(m K), at 300 K, on a crystal (quoted by Karimov et al., 2019).", "The measured static permittivity is 7.36, at 300 K, by the method of substitution, on single crystals (Andeen et al., Journal of Applied Physics, 1971).", "The measured electronic permittivity is 2.12, at 22 °C, by fitting infrared reflectivity spectra (Passerat de Silans et al., arXiv:0905.4710, 2009).", "The measured refractive index is 1.465, for light of 2,000 nm, at 300 K, by refraction through a prism (Leviton et al., arXiv:0805.0090, 2008).", "The measured isotropic chemical shift of its F atoms is −14.3 ppm, relative to CFCl₃, by magic-angle-spinning NMR (Sadoc et al., arXiv:1105.1645, 2011).", "The measured lowest 4f–5d absorption of dilute Ce³⁺ in this crystal is 4.25 eV (assessed by Dorenbos, Journal of Materials Chemistry C, 2023).", "The measured Stokes shift of dilute Ce³⁺ in this crystal is 0.19 eV (assessed by Dorenbos, Journal of Materials Chemistry C, 2023).", "The measured higher 5d–4f emission band of dilute Ce³⁺ in this crystal is 4.06 eV, from the absorption and Stokes shift (assessed by Dorenbos, Journal of Materials Chemistry C, 2023).", "The measured activation energy for migration of its F atoms is 0.59 eV, for motion of a fluorine vacancy, from ionic conductivity (quoted by Skordas, arXiv:1511.09342, 2015).", "The measured elastic constants are C₁₁ = 92.1 GPa and C₄₄ = 25.7 GPa, at 298 K, by ultrasonic pulse superposition, on a single crystal (Jones, thesis, 1976).", "The measured elastic constant C₁₂ is 41.1 GPa, at 300 K, by ultrasonic pulse echo, on a single crystal (Crouch et al., NUWC TP 110, 1968).", "A measured enthalpy of formation is usually for about 298 K, and from the elements in their standard states. It includes zero-point motion and the heat that the compound and its elements take up from 0 K, which a calculated formation energy leaves out.", "A measured gap includes the effects of vibrations and of spin–orbit coupling, which usually narrow it, and an optical one is lower again by the exciton's binding. Where the gap is indirect, a value that isn't said to be direct or indirect may be the lowest direct gap.", "Measured: band gap 10.5 eV.", "Measured: band gap 10.6 eV.", "Measured: band gap 11.0 eV (cubic fluorite).", "Measured: cohesive energy 1533 kJ/mol (atomization energy of the solid, per formula unit).", "Measured: cohesive energy 5.29 eV per atom (fluorite).", "Measured: density 4.89 g/cm³ (undoped).", "Measured: density 4.893 g/cm³ (CaF2 type).", "Measured: density 4.89 g/cm³ (printed as specific gravity).", "Measured: formation enthalpy -1207.1 kJ/mol (298 K).", "Measured: formation enthalpy -286.9 kcal/mol (single crystal, 298 K).", "Measured: smallest direct gap 11.0 eV (fluorite, single crystal, Γ15-Γ1 interband transition, above exciton peak, reflection spectra).", "Measured: smallest direct gap 11.0 eV (far-UV reflectance).", "Measured: volume 19.86 Å³/atom (diffraction)."], "notes_on_the_results": {"notes": ["DFT reaches this structure both by itself and after a learned potential has taken the relaxation's first steps. No distortion of lower symmetry was looked for, except any that an order of spins or orbitals brings, so the crystal may be unstable against one.", "The crystal's relaxation began in space group C2/m with 3 atoms in the primitive cell, and ended within 0.03 Å of the higher symmetry of space group Fm-3m.", "Through its 8 F, Ba shares edges with 12 Ba.", "Another structure of this formula, one from the Materials Project in space group Pnma, lies 20 meV per atom above the crystal.", "The relaxed crystal is itself among the listed phases, one from the Materials Project, and the Materials Project or the COD lists a sample in its space group.", "No moments survive from a start with parallel spins.", "The band gap is indirect, from a point near k = (0.47, 0.47, 0) to Γ. The least direct gap lies at Γ. Here k is in the reciprocal axes of the conventional cell."]}, "run_times": {"relaxation_and_ground_state": ["The learned potential PET-MAD, first guess at the structure, which DFT may not use (3 atoms): 14 s on 4 vCPUs (Intel Xeon).", "r²SCAN single point, 2 runs (3 atoms, 144 k-points, spin-polarised): 7 s each on 4 vCPUs (AMD EPYC).", "r²SCAN relaxation, 4 runs (3 atoms): from 5 s (5×5×5 k-mesh, 2 steps) to 10 s (144 k-points, 6 steps) on 4 vCPUs (AMD EPYC), summing to 32 s.", "r²SCAN single point with band energies, 3 runs (3 atoms, 144 k-points): from 5 s (bands at 32 k-points) to 11 s (bands at 177 k-points) on 4 vCPUs (AMD EPYC), summing to 22 s.", "Together these used 5.5 vCPU-minutes."]}}